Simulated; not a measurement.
{"formula": "WFeSi", "space_group": "F-43m", "property": "Mössbauer parameters", "of": {"nucleus": "57Fe"}, "method": {"name": "r²SCAN", "program": "dft", "known_error": "In our tests its isomer shifts missed 37 measured ones by 0.07 mm/s on average, and its splittings were typically a quarter off, but far more in FeSi, FeP and FeSe and where d orbitals are nearly degenerate."}, "notes": ["The parameters are for atoms at rest. Velocities are for the γ ray of 14.41 keV.", "The isomer shift is against α-iron, at room temperature, from the density at the nucleus by a straight line that is fitted to the measured shifts of 37 sites.", "The values leave out spin–orbit coupling.", "The remaining notes are on the crystal's structure and ground state.", "r²SCAN puts the magnetic metals Cr, Fe and Co too low in energy beside many of their compounds, so one that has been made can seem unstable, most of all where that element is among its competing phases.", "In an intermetallic compound, boride, carbide or silicide of a transition metal, the gap in r²SCAN can be too wide as well as too narrow."], "values": {"sites": {"Fe": {"isomer_shift_mm_per_s": -0.39, "quadrupole_splitting_mm_per_s": 0}}}, "structure": {"cell": {"a": 5.512}, "sites": [["W", "4a", 0, 0, 0], ["Fe", "4c", 0.25, 0.25, 0.25], ["Si", "4b", 0.5, 0.5, 0.5]], "relaxed_in": "r²SCAN", "starting_structure": "a calculated one from the Materials Project"}, "ground_state": {"method": "r²SCAN", "program": "dft", "energy_above_hull_meV_per_atom": 97, "magnetic_order": "none"}, "notes_on_the_results": {"notes": ["By Löwdin's projections, Fe's d orbitals hold 7.05 electrons. These counts move charge from anions to cations, so they compare only between sites with like neighbours, and to about 0.03 electron.", "The remaining notes are on the crystal's structure and ground state.", "The crystal lies 97 meV per atom above another structure of this formula, one from our own calculations in space group Cmcm."]}, "run_times": {"this_property": ["r²SCAN single point with electric field gradients (3 atoms, 1,024 k-points): 4 s on 4 vCPUs (AMD EPYC).", "r²SCAN single point (3 atoms, 1,024 k-points): 4 s on 4 vCPUs (AMD EPYC).", "Together these used 32 vCPU-seconds."]}}